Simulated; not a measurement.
{"formula": "KAgClF", "space_group": "P6_3mc", "property": "band gap", "method": {"name": "HSE06, without phonons or spin–orbit coupling, but for the values that name the coupling", "program": "dft", "known_error": "In our tests on 80 compounds of Cu or Ag, HSE06 missed the measured gap by 0.35 eV on average, and was usually too narrow."}, "notes": ["The change that spin–orbit coupling makes to the gap is from HSE06 made self-consistent with it."], "values": {"band_gap_eV": 3.55, "gap_type": "direct", "valence_top_at": "Γ", "conduction_bottom_at": "Γ", "least_direct_gap_eV": 3.55, "band_gap_with_spin_orbit_eV": 3.45, "least_direct_gap_with_spin_orbit_eV": 3.45}, "structure": {"cell": {"a": 4.344, "c": 10.921}, "sites": [["K", "2b", "1/3", "2/3", 0], ["Ag", "2a", 0, 0, 0.2486], ["Cl", "2b", "1/3", "2/3", 0.3037], ["F", "2a", 0, 0, 0.0397]], "relaxed_in": "r²SCAN+rVV10", "starting_structure": "a calculated one from the Alexandria database"}, "ground_state": {"method": "r²SCAN+rVV10", "program": "dft", "energy_above_hull_meV_per_atom": 73, "band_gap_eV": 2.39, "magnetic_order": "none"}, "run_times": {"this_property": ["HSE06 single point with band energies (8 atoms, 81 k-points, bands at 2 k-points): 33 s on 16 vCPUs (Intel Xeon).", "r²SCAN+SOC single point with band energies (8 atoms, 50 k-points, with a search for the band edges over many further k-points): 10 s on 16 vCPUs (Intel Xeon).", "HSE06+SOC single point (8 atoms, 81 k-points): 3.0 min on 16 vCPUs (Intel Xeon).", "r²SCAN single point, 2 runs (8 atoms): 10 s (81 k-points) and 18 s (324 k-points) on 4 vCPUs (Intel Xeon).", "r²SCAN single point with band energies, 2 runs (8 atoms, 81 k-points): 10 s (bands at 3 k-points) and 16 s (bands at 48 k-points) on 4 vCPUs (Intel Xeon).", "Together these used 64 vCPU-minutes."]}}